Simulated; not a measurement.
{"formula": "C13H14O7", "space_group": "C2/c", "property": "effective masses", "method": {"name": "r²SCAN+rVV10 without spin–orbit coupling or phonons, as the bare bands' conductivity masses, averaged over each edge's carriers at 300 K", "program": "The DFT code and BoltzTraP2 26.3.1"}, "notes": ["A carrier's mass is the harmonic mean over directions.", "The distance to the next band is the least at one k-point, among the states within 0.1 eV of the edge.", "A density-of-states mass gives the effective density of states at 300 K, and can lie under the conductivity mass where a band isn't parabolic.", "Values are capped at 50 mₑ. A heavier mass is only rough, and the interpolation's noise can make it far too light.", "Coordinates of k are in the reciprocal axes of the conventional cell.", "The remaining notes are on the crystal's structure and ground state.", "In a crystal of molecules, the gap in r²SCAN+rVV10 was typically 35 to 45% narrower than by G₀W₀ in our tests."], "structure": {"cell": {"a": 14.494, "b": 7.643, "c": 10.748, "beta": 98.6}, "sites": [["C", "4e", 0, 0.0751, 0.25], ["C", "8f", 0.035, 0.1911, 0.8869], ["C", "8f", 0.0527, 0.0163, 0.8563], ["C", "8f", 0.0859, 0.2755, 0.9872], ["C", "8f", 0.1216, 0.0747, 0.4399], ["C", "8f", 0.158, 0.1857, 0.0629], ["C", "8f", 0.175, 0.0105, 0.0397], ["H", "8f", 0.0234, 0.2594, 0.6658], ["H", "8f", 0.0687, 0.408, 0.0109], ["H", "8f", 0.0866, 0.286, 0.3563], ["H", "8f", 0.1659, 0.3562, 0.5843], ["H", "8f", 0.1939, 0.3929, 0.1636], ["H", "8f", 0.2105, 0.3414, 0.726], ["H", "8f", 0.2294, 0.0603, 0.5993], ["O", "4e", 0, 0.242, 0.25], ["O", "8f", 0.1371, 0.2471, 0.4248], ["O", "8f", 0.1671, 0.4102, 0.6666], ["O", "8f", 0.2098, 0.2641, 0.1609]], "relaxed_in": "r²SCAN+rVV10", "starting_structure": "a measured one from the Crystallography Open Database"}, "values": {"electron_mass_mₑ": 5.4, "electron_masses_by_direction_mₑ": {"normal to the ab plane": 2.2, "along a": 13, "along b": 37}, "electron_density_of_states_mass_mₑ": 7.8, "effective_density_of_conduction_states_at_300_K_per_cm3": 5.5e+20, "conduction_bottom_at": "Γ", "distance_to_the_next_conduction_band_eV": 0.14, "hole_mass_mₑ": 27, "hole_masses_by_direction_mₑ": {"along c": 12, "along b": 41, "normal to the bc plane": "over 50"}, "hole_density_of_states_mass_mₑ": 19, "effective_density_of_valence_states_at_300_K_per_cm3": 2.1e+21, "valence_top_at": "near k = (0.13, 0, 0.28)", "distance_to_the_next_valence_band_eV": 0.0}, "ground_state": {"method": "r²SCAN+rVV10", "program": "dft", "energy_above_hull_meV_per_atom": 173, "magnetic_order": "none"}, "notes_on_the_results": {"notes": ["The valence band comes within 0.02 eV of its top at Γ too.", "Holes, whose edge lies at a point near k = (0.13, 0, 0.28): 11.8 mₑ along c, 40.9 along b and 1200 normal to the bc plane, with a harmonic mean of 27.2. Their band comes within 0.02 eV of that edge at Γ, where the gap counts as direct. Their density-of-states mass, with all bands and valleys, is 19.3 mₑ. At the edge's own wavevector, the next band lies 0.05 eV lower. Among the states within 0.1 eV of the edge, that vertical distance falls to zero.", "The remaining notes are on the crystal's structure and ground state.", "Its volume ends 8% smaller than in the measured structure from which it began. The calculation leaves out thermal and zero-point expansion."], "on_the_method": {"known_error": "We have no test on crystals of molecules or on bands as narrow as its electrons' and holes', whose masses depend strongly on the functional, and whose real carriers often hop as small polarons."}}, "run_times": {"this_property": ["r²SCAN+rVV10 single point with band energies, 7 runs (68 atoms, 18 k-points): from 4 s (bands at 2 k-points) to 2.0 min (bands at 320 k-points) on 16 vCPUs, summing to 5.3 min.", "BoltzTraP2, band interpolation and Boltzmann transport (68 atoms, 8 bands, 469 irreducible k-points): 13 s on 4 vCPUs (AMD EPYC).", "Together these used 86 vCPU-minutes."]}}